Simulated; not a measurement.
{"material": "amorphous SiO₂/largely crystalline HfO₂ with an oxide layer of 50% Na and 50% Ti", "family": "dipole layers between amorphous silica and largely crystalline hafnia", "design": {"dopant": "Ti", "codopant": "Na", "share": 50}, "added_cations_1e14_per_cm2": {"Na": 3.63, "Ti": 3.63}, "method": "Learned potentials made this structure. NEP89 quenched the two films, and PET-MAD relaxed them, and then, with every mass set to 25 u, melted the middle of the stack at 5000 K, held it at 3200 K for 4.5 ps, cooled it to 1400 K in 9 ps and then to 100 K, and relaxed it. r²SCAN at 500 eV (PAW, Γ point, dipole correction) then relaxed it for up to 12 steps, towards 0.12 eV/Å. Atoms tagged 0 stayed where the potentials put them, and those tagged 2 moved as one body. The undoped stacks' and crystalline oxides' values were calculated beforehand in the DFT code, with the same PAW files. A threshold shift is the vacuum step of a blank, which is the same stack with a layer of HfO₂, less this stack's.", "check_against_measurements": "This method missed its check: for six elements, differences between mean shifts were 0.32 V off, where 0.25 was allowed and predicting no change gives 0.44. That supports a large change's direction, and not its size. The other quantities are unchecked. No measured shift was compared for Na. Measured with Ti alone, in other stacks: about +0.25 V for 1 nm of its oxide (Maeng et al., Applied Physics Letters 96, 082905, 2010).", "limits": "There is no silicon channel, gate metal or fixed charge, and the layer was put at the interface by hand. The potentials have no explicit long-range electrostatics. PET-MAD's energies favour large dipoles more than r²SCAN's do, so it probably exaggerates differences between layers. The slab's free faces can set its gap. The melt's height is fixed by an assumed volume for each oxide, which the added thickness mostly repeats.", "note": "This is one small glass. Its step scatters from glass to glass by 0.6 to 1.2 V, depending on the layer, so only the mean of many is a prediction. A state's shares are as the DFT code divides it among the atoms, and another division would give other shares.", "zero_of_the_shifts": "The blank only adds HfO₂ to HfO₂, which should shift nothing, yet its vacuum step lies 0.26 ± 0.05 V from that of the stack with no layer, for an unknown cause. So the zero of these shifts is unsure by about that much, and those from the blank were mostly more negative than the measured ones.", "threshold_shift_of_all_cells_V": {"mean": -0.97, "standard_error": 0.075, "cells": 127, "mean_from_the_stack_with_no_layer": -0.704}, "r2SCAN": {"vacuum_step_hafnia_less_silica_eV": -1.001, "slab_gap_eV": 3.777, "highest_filled_state_shares": {"Si": 0.01, "O": 0.94, "Hf": 0.02, "Na": 0.01, "Ti": 0.02}, "lowest_empty_state_shares": {"Si": 0.01, "O": 0.23, "Hf": 0.01, "Na": 0.01, "Ti": 0.74}, "threshold_shift_V": -0.84, "largest_force_left_eV_per_angstrom": 0.077, "dopants": {"Na": {"effective_coordination_number": 5.12, "oxygen_bond_angstrom": 2.461, "share_of_its_oxygens_on_Si": 0.59, "share_of_its_oxygens_on_Hf": 0.45}, "Ti": {"effective_coordination_number": 4.01, "oxygen_bond_angstrom": 1.842, "share_of_its_oxygens_on_Si": 0.43, "share_of_its_oxygens_on_Hf": 0.29}}, "Si_O_Si_bridges": 43, "oxygens_on_one_Si": 10, "O_O_bonds": 0}, "structure_from_the_learned_potentials": {"cell_angstrom": [10.5, 10.5, 29.0], "elements": "Si O O O O Si Si O O O Si O Si O O Si Si O Si Si O O O O O O O Si O O Si O O O O O O O Si O Si Si O O Si O Si O O O O Si O O O O Si O O O Si O O Si O O Si O O Si Si Si O O O O Hf O O Hf Hf O O O O O Hf O O O O O Hf O O O Hf O O O O O O Hf O O Hf Hf Hf O O O O O Hf O O Hf Hf Hf O O Hf O O Hf O O O O Hf Hf O O Hf O Hf O Hf Hf O Hf Hf O O Na O O Ti Ti Ti O O Ti O Na O Na Na O O O", "tags": "111110100100100011010101010011010011110010011010100100100001111001011011112111211211121112121122212211112122121221111112222221212122112222122222111111111111111111", "positions_angstrom": [[1.862, 10.25, 15.537], [7.453, 8.411, 12.566], [0.443, 7.949, 11.452], [7.067, 1.803, 11.389], [1.99, 1.201, 14.788], [1.683, 9.349, 6.176], [0.215, 6.634, 10.506], [3.358, 4.165, 8.772], [4.925, 0.256, 5.934], [9.403, 5.964, 11.129], [9.61, 0.079, 6.361], [5.833, 0.377, 8.401], [3.409, 2.34, 11.627], [0.012, 7.313, 9.053], [5.95, 8.423, 5.605], [5.747, 9.278, 8.671], [8.212, 2.414, 10.344], [3.712, 3.901, 11.964], [7.364, 8.308, 6.449], [6.136, 1.55, 12.752], [2.105, 6.207, 8.02], [1.808, 8.826, 14.712], [8.967, 1.576, 6.183], [0.428, 10.266, 16.308], [4.511, 8.769, 7.725], [5.893, 8.918, 10.24], [7.072, 8.589, 8.032], [4.584, 9.181, 6.131], [9.687, 1.897, 10.915], [1.818, 2.067, 11.874], [1.116, 0.447, 8.482], [6.189, 2.657, 13.988], [8.209, 4.13, 6.873], [3.106, 8.949, 5.453], [5.474, 5.339, 17.889], [4.913, 4.893, 14.143], [7.902, 4.002, 10.471], [4.53, 1.461, 12.392], [8.014, 2.541, 7.105], [8.266, 6.064, 8.773], [8.059, 5.59, 10.297], [0.682, 6.831, 7.648], [0.907, 7.991, 6.57], [0.516, 10.379, 12.286], [6.408, 7.907, 11.452], [1.533, 2.036, 8.467], [0.286, 1.521, 12.094], [8.243, 2.182, 8.677], [1.346, 5.454, 10.347], [2.145, 10.183, 7.488], [6.48, 2.259, 6.697], [1.294, 9.34, 11.273], [10.131, 0.107, 7.918], [10.202, 5.732, 6.992], [5.368, 8.076, 17.546], [7.892, 6.78, 6.28], [8.597, 5.654, 7.223], [3.987, 2.076, 7.507], [8.492, 9.428, 6.041], [6.84, 6.458, 10.848], [3.494, 4.824, 13.313], [3.634, 6.514, 10.205], [10.292, 2.216, 13.467], [5.31, 1.259, 7.138], [0.48, 10.253, 5.482], [3.635, 1.974, 10.075], [3.064, 2.584, 8.705], [1.282, 10.2, 9.908], [5.017, 7.615, 12.223], [2.675, 5.5, 9.34], [3.557, 7.295, 11.662], [5.682, 3.775, 15.1], [0.187, 3.46, 15.975], [6.842, 7.134, 15.115], [1.961, 9.298, 21.733], [8.87, 0.276, 17.925], [7.297, 9.416, 17.934], [1.83, 8.137, 17.633], [8.96, 9.298, 21.731], [3.684, 9.504, 18.192], [1.916, 6.765, 19.375], [3.711, 8.971, 23.546], [3.689, 7.911, 19.509], [9.012, 5.507, 17.819], [10.468, 0.178, 19.917], [1.957, 1.325, 21.531], [0.232, 4.069, 18.039], [0.248, 7.947, 19.651], [3.984, 2.72, 19.218], [5.46, 4.046, 21.731], [6.976, 2.741, 19.249], [8.961, 4.049, 21.735], [5.434, 6.751, 19.376], [7.238, 0.18, 19.873], [3.71, 1.278, 23.486], [0.209, 6.531, 23.496], [3.712, 10.41, 22.015], [5.007, 8.793, 14.844], [7.211, 6.529, 23.491], [1.962, 4.049, 21.73], [3.262, 10.137, 16.347], [1.915, 5.47, 17.774], [3.82, 0.203, 19.931], [5.522, 1.394, 19.486], [0.213, 3.72, 23.545], [7.118, 7.939, 19.436], [5.46, 7.825, 23.121], [0.209, 10.412, 22.016], [7.37, 4.309, 17.995], [7.209, 3.72, 23.547], [0.222, 5.397, 19.809], [0.21, 8.973, 23.545], [8.958, 1.326, 21.535], [4.604, 3.276, 16.24], [3.628, 4.239, 17.87], [3.656, 5.377, 19.785], [1.992, 2.965, 17.815], [8.933, 1.597, 19.425], [8.98, 6.857, 19.379], [8.96, 7.826, 23.122], [8.962, 6.577, 21.537], [3.712, 6.529, 23.493], [5.46, 2.574, 23.121], [5.458, 1.324, 21.535], [0.21, 1.279, 23.488], [2.069, 1.716, 19.448], [7.208, 8.971, 23.546], [1.935, 0.081, 18.429], [5.458, 6.572, 21.538], [9.009, 8.24, 17.833], [8.96, 2.574, 23.121], [1.959, 7.826, 23.125], [8.965, 2.974, 17.857], [7.255, 5.433, 19.821], [0.211, 5.164, 22.022], [5.461, 9.296, 21.729], [3.711, 5.163, 22.02], [7.211, 1.278, 23.492], [0.124, 9.515, 18.215], [7.211, 5.161, 22.02], [1.959, 6.577, 21.54], [1.96, 2.574, 23.117], [7.212, 10.412, 22.018], [3.71, 3.72, 23.545], [2.956, 6.275, 12.785], [8.764, 5.808, 15.478], [5.481, 0.152, 17.899], [0.386, 6.594, 15.354], [1.842, 7.302, 15.869], [1.135, 2.823, 14.653], [5.187, 7.287, 15.817], [7.006, 4.22, 15.936], [2.329, 4.111, 14.164], [6.745, 9.0, 14.327], [7.45, 9.666, 15.873], [4.958, 0.786, 15.553], [2.781, 8.741, 11.543], [9.13, 1.334, 15.923], [10.255, 8.297, 13.753], [6.53, 0.204, 13.506], [3.524, 6.464, 15.818], [0.246, 2.693, 19.593]]}, "structure_after_r2SCAN": {"cell_angstrom": [10.5, 10.5, 29.0], "elements": "Si O O O O Si Si O O O Si O Si O O Si Si O Si Si O O O O O O O Si O O Si O O O O O O O Si O Si Si O O Si O Si O O O O Si O O O O Si O O O Si O O Si O O Si O O Si Si Si O O O O Hf O O Hf Hf O O O O O Hf O O O O O Hf O O O Hf O O O O O O Hf O O Hf Hf Hf O O O O O Hf O O Hf Hf Hf O O Hf O O Hf O O O O Hf Hf O O Hf O Hf O Hf Hf O Hf Hf O O Na O O Ti Ti Ti O O Ti O Na O Na Na O O O", "tags": "111110100100100011010101010011010011110010011010100100100001111001011011112111211211121112121122212211112122121221111112222221212122112222122222111111111111111111", "positions_angstrom": [[1.605, 10.24, 15.192], [7.481, 8.361, 12.486], [0.474, 7.934, 11.437], [6.891, 1.818, 11.252], [1.792, 1.231, 14.533], [1.683, 9.349, 6.176], [0.218, 6.627, 10.502], [3.358, 4.165, 8.772], [4.925, 0.256, 5.934], [9.392, 5.98, 11.128], [9.61, 0.079, 6.361], [5.833, 0.377, 8.401], [3.248, 2.359, 11.569], [0.012, 7.313, 9.053], [5.95, 8.423, 5.605], [5.747, 9.278, 8.671], [8.125, 2.397, 10.311], [3.51, 3.942, 11.806], [7.364, 8.308, 6.449], [5.972, 1.522, 12.601], [2.105, 6.207, 8.02], [1.57, 8.819, 14.36], [8.967, 1.576, 6.183], [0.143, 10.262, 15.911], [4.511, 8.769, 7.725], [5.883, 8.905, 10.227], [7.072, 8.589, 8.032], [4.584, 9.181, 6.131], [9.56, 1.795, 10.847], [1.657, 2.09, 11.756], [1.116, 0.447, 8.482], [6.118, 2.606, 13.838], [8.209, 4.13, 6.873], [3.106, 8.949, 5.453], [5.216, 5.451, 17.51], [4.771, 4.863, 13.92], [7.916, 3.993, 10.481], [4.328, 1.512, 12.411], [8.014, 2.541, 7.105], [8.266, 6.064, 8.773], [8.06, 5.575, 10.29], [0.682, 6.831, 7.648], [0.907, 7.991, 6.57], [0.429, 10.365, 12.239], [6.405, 7.866, 11.399], [1.533, 2.036, 8.467], [0.158, 1.486, 12.017], [8.243, 2.182, 8.677], [1.334, 5.438, 10.328], [2.145, 10.183, 7.488], [6.48, 2.259, 6.697], [1.285, 9.346, 11.27], [10.131, 0.107, 7.918], [10.202, 5.732, 6.992], [5.116, 8.15, 17.292], [7.892, 6.78, 6.28], [8.597, 5.654, 7.223], [3.987, 2.076, 7.507], [8.492, 9.428, 6.041], [6.802, 6.406, 10.814], [3.321, 4.853, 13.163], [3.627, 6.552, 10.165], [10.094, 2.216, 13.341], [5.31, 1.259, 7.138], [0.48, 10.253, 5.482], [3.603, 1.934, 10.06], [3.064, 2.584, 8.705], [1.274, 10.202, 9.902], [5.016, 7.602, 12.189], [2.675, 5.5, 9.34], [3.543, 7.348, 11.612], [5.528, 3.752, 14.875], [-0.118, 3.577, 15.684], [6.654, 7.127, 14.936], [1.679, 9.38, 21.374], [8.611, 0.361, 17.577], [7.02, 9.5, 17.675], [1.561, 8.187, 17.281], [8.677, 9.38, 21.373], [3.414, 9.568, 17.856], [1.638, 6.849, 19.025], [3.429, 9.054, 23.187], [3.398, 7.99, 19.187], [8.749, 5.591, 17.494], [10.211, 0.256, 19.556], [1.674, 1.407, 21.173], [-0.034, 4.152, 17.732], [-0.016, 8.033, 19.296], [3.708, 2.806, 18.87], [5.178, 4.128, 21.373], [6.7, 2.806, 18.913], [8.679, 4.132, 21.376], [5.161, 6.829, 19.04], [6.956, 0.253, 19.516], [3.427, 1.361, 23.127], [-0.073, 6.613, 23.138], [3.429, 10.492, 21.656], [4.788, 8.737, 14.667], [6.928, 6.612, 23.132], [1.679, 4.131, 21.371], [3.001, 10.1, 15.999], [1.631, 5.542, 17.44], [3.528, 0.292, 19.572], [5.234, 1.483, 19.125], [-0.07, 3.802, 23.186], [6.854, 8.015, 19.143], [5.178, 7.907, 22.763], [-0.073, 10.494, 21.657], [7.119, 4.386, 17.696], [6.926, 3.802, 23.188], [-0.056, 5.483, 19.475], [-0.073, 9.055, 23.186], [8.676, 1.408, 21.176], [4.433, 3.261, 15.988], [3.362, 4.329, 17.523], [3.393, 5.449, 19.415], [1.735, 3.037, 17.44], [8.671, 1.671, 19.077], [8.716, 6.942, 19.038], [8.677, 7.908, 22.764], [8.679, 6.659, 21.179], [3.429, 6.611, 23.135], [5.177, 2.656, 22.762], [5.175, 1.407, 21.176], [-0.073, 1.361, 23.129], [1.805, 1.782, 19.083], [6.926, 9.053, 23.187], [1.66, 0.169, 18.033], [5.176, 6.655, 21.179], [8.725, 8.325, 17.517], [8.678, 2.656, 22.762], [1.677, 7.909, 22.767], [8.704, 3.063, 17.557], [6.965, 5.513, 19.48], [-0.072, 5.246, 21.664], [5.179, 9.378, 21.371], [3.429, 5.245, 21.662], [6.928, 1.36, 23.134], [-0.151, 9.587, 17.851], [6.928, 5.244, 21.661], [1.676, 6.659, 21.182], [1.678, 2.656, 22.759], [6.929, 10.494, 21.66], [3.428, 3.802, 23.187], [2.857, 6.338, 12.686], [8.569, 5.749, 15.12], [5.198, 0.226, 17.55], [0.154, 6.612, 15.028], [1.614, 7.307, 15.541], [0.934, 2.872, 14.495], [4.979, 7.236, 15.625], [6.836, 4.266, 15.664], [2.145, 4.16, 14.011], [6.546, 8.947, 14.155], [7.22, 9.732, 15.611], [4.626, 0.798, 15.165], [2.803, 8.806, 11.495], [8.798, 1.351, 15.508], [9.896, 8.331, 13.524], [6.302, 0.112, 13.234], [3.3, 6.429, 15.578], [-0.0, 2.765, 19.251]]}, "run_times": ["melt and quench of 2 cells with the learned potential PET-MAD, 64 runs (162 atoms): 1,758 to 5,861 s each on 4 vCPUs (AMD EPYC, Intel Xeon).", "r²SCAN relaxation, 127 runs (162 atoms): 90 to 885 s each on 16 vCPUs (AMD EPYC, Intel Xeon).", "HSE06 single point, 4 runs (162 atoms): 445 to 780 s each on 16 vCPUs (AMD EPYC, Intel Xeon)."]}